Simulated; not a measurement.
{"formula": "Ca4FeO5", "space_group": "C2/m", "property": "phonon spectrum", "method": {"name": "harmonic phonons by finite displacements in r²SCAN+U", "program": "The DFT code for the forces and phonopy 4.13 for the interpolation, with our own scripts for the force constants and sums", "known_error": "In our tests of r²SCAN on magnetic insulators, mostly with a U, the highest optical frequency at Γ, without any longitudinal shift, was typically 1% from the measured one and at worst 35% (17 crystals), and the entropy, which lacks the spins' part, up to 22% too low (4)."}, "notes": ["The force constants are from frozen waves at 8 distinct wavevectors, on a superlattice that is at least 9 Å across.", "In its magnetic state the force constants repeat in a cell 2 times the primitive one, in which modes are counted.", "The LO–TO splitting is from Born charges and ε∞ found by perturbation theory with PBEsol+U, on the crystal as relaxed in PBEsol+U, with a U of 3.5 eV on Fe, so the longitudinal modes and the highest frequency are less sure than the rest.", "The modes are counted in a larger cell than the crystal's primitive one, and each wave holds several of the crystal's own. So Γ, the zone's boundary and a wave that doubles the cell are here the larger cell's, and no frequency counts as the crystal's value at one of those.", "On a superlattice under 10 Å across the displacements may be off by 5% or more, since it has few of the long waves on which they rest.", "The sums over the modes are given whether or not the crystal survives to each temperature, and leave out anharmonicity, thermal expansion and the spins' part.", "An instability between the calculated wavevectors could be missed, as could a weak one to a uniform strain.", "The Debye temperature is that of a Debye spectrum with the same mean frequency, and can lie far from the usual one, which rests on the sound waves.", "Wavevectors q are in the reciprocal axes of the conventional cell.", "The remaining notes are on the crystal's structure and ground state.", "In our tests on oxides, the gap in r²SCAN with a U missed measured ones by 0.5 eV on average, and was about as often too wide as too narrow.", "r²SCAN+U can choose the wrong magnetic order, or give one to a crystal that really has none.", "With a U, an order of the d orbitals can distort a crystal far more than it really does."], "caution": "Some of these results are doubtful; see the notes after them.", "values": {"has_imaginary_modes": false, "highest_frequency_cm-1": 584, "dispersion_in_the_larger_cell_cm-1": {"(ζ, 0, 0)": {"ζ = 0": [0, 0, 0, 101, 106, 130, 153, 158, 164, 164, 173, 175, 177, 183, 190, 192, 205, 214, 232, 232, 239, 240, 243, 245, 253, 256, 258, 272, 275, 285, 285, 300, 300, 306, 307, 311, 314, 329, 343, 344, 347, 349, 352, 357, 365, 365, 367, 369, 389, 396, 403, 410, 427, 438, 458, 468, 478, 486, 499, 550], "ζ = 1/4*": [46, 50, 82, 100, 107, 124, 138, 143, 152, 168, 174, 176, 182, 201, 202, 206, 207, 211, 212, 215, 230, 235, 235, 245, 257, 263, 271, 271, 272, 286, 291, 296, 303, 304, 305, 318, 319, 331, 339, 341, 346, 348, 352, 353, 362, 368, 372, 377, 387, 393, 397, 400, 426, 439, 446, 472, 473, 501, 514, 549], "ζ = 1/2": [87, 87, 94, 94, 111, 111, 131, 131, 171, 171, 174, 174, 187, 187, 189, 189, 222, 222, 223, 223, 225, 225, 230, 230, 254, 254, 269, 269, 291, 291, 291, 291, 302, 302, 316, 316, 335, 335, 337, 337, 342, 342, 357, 357, 358, 358, 376, 376, 389, 389, 397, 397, 419, 419, 460, 460, 492, 492, 540, 540]}, "(0, ζ, 0)": {"ζ = 0": [0, 0, 0, 101, 130, 141, 145, 158, 164, 164, 173, 175, 177, 183, 190, 192, 205, 214, 232, 237, 239, 240, 243, 247, 256, 258, 267, 275, 282, 285, 285, 288, 300, 300, 306, 307, 314, 316, 329, 344, 347, 349, 352, 357, 363, 365, 367, 376, 389, 396, 403, 410, 435, 438, 458, 468, 478, 486, 499, 543], "ζ = 1/4*": [71, 77, 122, 125, 130, 143, 149, 157, 168, 172, 177, 178, 179, 184, 190, 194, 203, 204, 218, 221, 224, 237, 246, 264, 267, 274, 274, 279, 282, 293, 296, 302, 310, 314, 318, 323, 328, 335, 337, 337, 346, 349, 351, 361, 364, 369, 372, 376, 393, 395, 420, 429, 444, 450, 464, 468, 480, 487, 498, 531], "ζ = 1/2": [124, 124, 138, 138, 144, 144, 145, 145, 170, 170, 177, 177, 195, 195, 205, 205, 206, 206, 208, 208, 219, 219, 254, 254, 272, 272, 274, 274, 284, 284, 323, 323, 326, 326, 333, 333, 340, 340, 342, 342, 346, 346, 357, 357, 372, 372, 374, 374, 395, 395, 445, 445, 470, 470, 476, 476, 490, 490, 491, 491]}, "(0, 0, ζ)": {"ζ = 0": [0, 0, 0, 101, 106, 130, 155, 158, 164, 164, 173, 175, 177, 183, 190, 192, 205, 214, 232, 232, 239, 240, 243, 245, 247, 256, 258, 275, 275, 285, 285, 300, 300, 306, 307, 314, 314, 329, 343, 344, 347, 349, 352, 357, 359, 365, 367, 369, 384, 396, 403, 410, 434, 438, 456, 468, 478, 486, 499, 555], "ζ = 1/4*": [66, 70, 100, 107, 112, 121, 145, 147, 153, 157, 159, 176, 181, 189, 193, 200, 206, 212, 220, 222, 235, 236, 245, 255, 256, 260, 265, 266, 269, 276, 291, 299, 299, 302, 310, 321, 322, 332, 333, 338, 344, 348, 349, 357, 357, 370, 372, 373, 376, 396, 401, 403, 418, 424, 447, 456, 484, 516, 534, 551], "ζ = 1/2": [99, 99, 113, 117, 126, 133, 134, 138, 149, 149, 150, 160, 188, 192, 199, 208, 210, 211, 217, 224, 225, 239, 239, 245, 263, 267, 270, 270, 272, 275, 279, 290, 297, 306, 310, 313, 328, 330, 335, 335, 339, 344, 345, 347, 362, 369, 374, 377, 384, 384, 400, 403, 412, 423, 435, 445, 526, 530, 530, 551]}}, "density_of_states": {"bin_width_cm-1": 40, "percent_of_modes": [0, 1, 4, 9, 12, 11, 10, 12, 14, 11, 5, 5, 4, 2, 0]}, "mean_frequency_cm-1": 292, "mean_frequency_by_element_cm-1": {"Ca": 247, "Fe": 161, "O": 353}, "debye_temperature_of_the_mean_frequency_K": 559, "widest_gap_cm-1": 0, "zero_point_energy_meV_per_atom": 54.2, "vibrational_free_energy_meV_per_atom": {"50 K": 54, "100 K": 53, "200 K": 44, "298 K": 27, "600 K": -65, "1000 K": -245}, "vibrational_entropy_J_per_K_mol_atoms": {"50 K": 0.7, "100 K": 4.0, "200 K": 13.1, "298 K": 20.8, "600 K": 36.6, "1000 K": 49.0}, "isochoric_heat_capacity_J_per_K_mol_atoms": {"50 K": 2.1, "100 K": 8.5, "200 K": 17.3, "298 K": 20.9, "600 K": 23.8, "1000 K": 24.5}, "isochoric_specific_heat_at_298_K_J_per_g_K": 0.706, "mean_on_site_force_constant_N_per_m": {"Ca": 162, "Fe": 102, "O": 127}, "rms_displacement_along_one_axis_at_298_K_Å": {"Ca": 0.07, "Fe": 0.085, "O": 0.081}, "rms_displacement_along_one_axis_at_0_K_Å": {"Ca": 0.044, "Fe": 0.046, "O": 0.058}, "rms_displacement_by_axis_at_298_K_Å": {"Ca": {"a": 0.069, "b": 0.071, "c": 0.069}, "Fe": {"a": 0.077, "b": 0.092, "c": 0.076}, "O": {"a": 0.077, "b": 0.085, "c": 0.077}}}, "structure": {"cell": {"a": 10.411, "b": 4.744, "c": 7.349, "beta": 134.12}, "sites": [["Ca", "4i", 0.2062, 0, 0.6062], ["Ca", "4i", 0.4005, 0, 0.1975], ["Fe", "2a", 0, 0, 0], ["O", "2b", 0, 0.5, 0], ["O", "4i", 0.0908, 0, 0.8128], ["O", "4i", 0.299, 0, 0.3966]], "relaxed_in": "r²SCAN+U (U = 2.5 eV on Fe)", "starting_structure": "a calculated one from the Alexandria database"}, "ground_state": {"method": "r²SCAN+U", "program": "dft", "energy_above_hull_meV_per_atom": 36, "magnetic_order": "antiferromagnetic"}, "notes_on_the_results": {"notes": ["At Γ the optical modes are at 101, 106, 130, 145, 158, 164, 164, 173, 175, 177, 183, 190, 192, 205, 214, 231, 232, 239, 240, 243, 245, 247, 256, 258, 267, 275, 282, 285, 285, 300, 300, 306, 307, 314, 316, 329, 343, 344, 347, 349, 352, 357, 365, 367, 369, 376, 389, 396, 403, 410, 435, 438, 458, 468, 478, 486 and 499 cm⁻¹. That is without the field of a longitudinal wave, with which the highest is 584 cm⁻¹.", "On the zone's boundary, where a wave doubles the cell, the lowest mode at each point is 87 cm⁻¹ at q = (1/2, 0, 0), 91 cm⁻¹ at q = (1/2, 0, −1/2), 99 cm⁻¹ at q = (0, 0, 1/2), 124 cm⁻¹ at q = (1/2, 1/2, 0), 124 cm⁻¹ at q = (0, 1/2, 0), 128 cm⁻¹ at q = (0, 1/2, 1/2) and 131 cm⁻¹ at q = (1/2, 1/2, −1/2). The softest has 50% of its kinetic energy on Fe, 38% on Ca and 12% on O, and moves the atoms mostly along b. Fe moves furthest.", "The spectrum has no gap wider than 6 cm⁻¹.", "The forces are those of its calculated antiferromagnetic order at 0 K.", "Its d or f orbitals are ordered, and how its modes split depends on which of their states the search found.", "The dispersion's lines are in the reciprocal axes of the conventional cell, and run from Γ up to the wave that doubles the cell in which modes are counted, so each point also has the modes that are folded onto it. A point with * is interpolated, which is least sure for the lowest branches, and can make a real mode imaginary. At ζ = 0 the longitudinal modes have their shift for that direction. On a superlattice under 10 Å across, a low mode with * can be off by half or more, as one was in our test of HfVGe.", "The remaining notes are on the crystal's structure and ground state.", "The crystal's relaxation began in space group I4 with 10 atoms in the primitive cell, and didn't keep that symmetry.", "The lowest calculated mixture of competing phases rests on the fitted energy of Fe, with which that metal's compounds are usually off by 0.1 eV for each of its atoms, and seldom by over 0.3. Alloys and other metal-rich compounds of Fe are left out in r²SCAN+U, and one of them might lower the mixture."]}, "run_times": {"this_property": ["r²SCAN+U single point, 281 runs (spin-polarised): from 19 s (40 atoms, 32 k-points) to 3.1 min (80 atoms, 16 k-points) on 16 vCPUs, summing to 5.4 h.", "PBEsol+U single point, 2 runs (40 atoms, 24 k-points, spin-polarised): 11 to 23 s each on 16 vCPUs (AMD EPYC).", "PBEsol+U search for the lowest filling of the orbitals (40 atoms, 4 k-points, spin-polarised, light settings): 94 s on 4 vCPUs (Intel Xeon).", "PBEsol+U relaxation, 2 runs (40 atoms, spin-polarised): 56 s (72 k-points, 2 steps) and 1.7 min (24 k-points, 8 steps) on 16 vCPUs (Intel Xeon).", "PBEsol+U single point with band energies, 2 runs (40 atoms, 72 k-points, spin-polarised): 31 s (bands at 20 k-points) and 45 s (bands at 46 k-points) on 16 vCPUs (AMD EPYC).", "PBEsol+U DFPT permittivity and Born charges with their ground state (40 atoms, 3×3×3 k-mesh, further k-points of its own for the field's response, spin-polarised): 4.2 min on 16 vCPUs (Intel Xeon).", "phonopy, phonon spectrum and thermal properties from given force constants (20 atoms): 5 s on 4 vCPUs (AMD EPYC).", "phonopy, phonon density of states from given force constants (20 atoms): 2 s on 4 vCPUs (AMD EPYC).", "phonopy, phonon dispersion from given force constants (20 atoms): 1 s on 4 vCPUs (AMD EPYC).", "Together these used 89 vCPU-hours."]}}